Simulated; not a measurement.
{"formula": "La2Hf2O7", "space_group": "Fd-3m", "property": "the electronic and static permittivities, Born charges and optical vibrations at Γ", "method": {"name": "the dielectric response, starting from the crystal as relaxed in HSE06", "program": "our DFT code", "run_in": "HSE06", "as_run": ["Our DFT code calculated the response to a field and the vibrations at Γ by perturbation theory in HSE06, for the relaxed crystal. The force constants come from a coarser k-mesh than usual, and are corrected by the change that r²SCAN shows between the two."], "by_quantity": ["birefringence: HSE06, of the electrons alone, at long wavelengths; in size", "refractive index: HSE06, of the electrons alone, at long wavelengths"], "in_general": "Perturbation theory gives the electronic permittivity and, except in most magnets, the Born charges. Where it can't take the ground state's functional, another stands in. Harmonic vibrations give the ions' part. Against measurements, r²SCAN's electronic permittivity was typically 5% off (HSE06's 2%), at worst 31% high or 66% low, and the top frequency 3%. Across 120 crystals, r²SCAN's static permittivity was typically 4% off below 20, and 21% above. Our DFT code gives the electrons' response and force constants. A repeat uses VASP. Our own scripts take slopes where runs give only forces or Berry phases, impose symmetry and sum rules, find the modes, and apply Gonze and Lee's formulas."}, "notes": ["Our DFT code calculated the response to a field and the vibrations at Γ by perturbation theory in HSE06, for the relaxed crystal. The force constants come from a coarser k-mesh than usual, and are corrected by the change that r²SCAN shows between the two."], "values": {"electronic_permittivity": 4.05, "static_permittivity": 27.4, "refractive_index": 2.013, "birefringence": 0, "lowest_optical_vibration_at_Γ_in_cm⁻¹": 45, "highest_vibration_at_Γ_without_the_longitudinal_shift_in_cm⁻¹": 761, "highest_vibration_at_Γ_with_the_longitudinal_shift_in_cm⁻¹": 761}, "structure": {"origin_choice": 2, "cell": {"a": 10.764}, "sites": [["La", "16c", 0, 0, 0], ["Hf", "16d", 0.5, 0.5, 0.5], ["O", "8a", 0.125, 0.125, 0.125], ["O", "48f", 0.4196, 0.125, 0.125]], "relaxed_in": "HSE06", "starting_structure": "a calculated one from the Materials Project"}, "notes_on_the_results": {"notes": ["Electronic permittivity ε∞, with the ions held: 4.05. Well below the gap and above the vibrations, the mean gives a refractive index of 2.013.", "Born charges in e, as means over directions: La +4.08, Hf +5.37 (principal values +4.70, +5.71 and +5.71), O1 −2.80, O2 −2.68 (principal values −3.70, −2.40 and −1.94).", "Static permittivity, with the ions free and the cell held: 27.4. Of the 23.4 that the ions add to the mean, 9.07 comes from the vibration at 291 cm⁻¹ (kinetic energy 56% O, 32% Hf and 13% La), 5.37 from that at 167 cm⁻¹ (64% Hf and 27% O) and 4.54 from that at 134 cm⁻¹ (84% La and 11% O). The lowest vibration that adds 0.1 or more is at 85 cm⁻¹ (49% La and 45% Hf), and adds 3.27. The polar vibrations' mean frequency, weighted by what each adds and taken over inverse squares, is 152 cm⁻¹.", "Optical vibrations at Γ, without the longitudinal shift, run from 45 to 761 cm⁻¹, and number 63. The lowest one's kinetic energy is 98% La, and the highest one's 100% O. With the field that a long polar wave brings, the polar vibrations reach 656 cm⁻¹ at most, so the highest frequency is still the 761 of one that isn't polar."]}, "run_times": {"this_calculation": ["Our DFT code, HSE06 DFPT Γ-point phonons with their ground state (22 atoms, 16 k-points): 3.8 min on 16 vCPUs (AMD EPYC).", "Our DFT code, r²SCAN DFPT Γ-point phonons with their ground state, 2 runs (22 atoms): 30 s (16 k-points) and 36 s (3×3×3 k-mesh) on 16 vCPUs (AMD EPYC).", "Our DFT code, HSE06 single point (22 atoms, 2×2×2 k-mesh): 16 s on 16 vCPUs (AMD EPYC).", "Our DFT code, HSE06 DFPT permittivity and Born charges with their ground state (22 atoms, 2×2×2 k-mesh, 4×4×4 k-mesh for the field's response in a reduced basis, 2×2×2 k-mesh for the exact exchange in that response): 10 min on 16 vCPUs (AMD EPYC).", "Together these used 4.1 vCPU-hours."]}}